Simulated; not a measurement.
{"formula": "PdGaO2", "space_group": "P6_3/mmc", "property": "band gap", "method": {"name": "HSE06, without phonons or spin–orbit coupling", "program": "dft", "known_error": "In our tests HSE06 closed several narrow gaps, of up to 0.3 eV, and an optical one of 0.75 eV. A zero can also be false where the real crystal has a lower symmetry."}, "notes": ["The calculation keeps the crystal's symmetry, so it could miss a gap that needs orbitals or charges to order, or atoms to pair."], "structure": {"cell": {"a": 2.928, "c": 12.147}, "sites": [["Pd", "2c", "1/3", "2/3", 0.25], ["Ga", "2a", 0, 0, 0], ["O", "4f", "1/3", "2/3", 0.0835]], "relaxed_in": "r²SCAN", "starting_structure": "a calculated one from the Alexandria database"}, "values": {"band_gap_eV": 0.0}, "ground_state": {"method": "r²SCAN", "program": "dft", "energy_above_hull_meV_per_atom": 22, "band_gap_eV": 0.0, "magnetic_order": "none"}, "run_times": {"this_property": ["HSE06 single point with band energies (8 atoms, 243 k-points, bands at 10 k-points): 10 s on 16 vCPUs (AMD EPYC).", "HSE06 single point (8 atoms, 243 k-points): 11 s on 16 vCPUs (AMD EPYC).", "Together these used 5.6 vCPU-minutes."]}}